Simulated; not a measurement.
{"formula": "Ba3Sr3Sb2N2", "space_group": "P6_3/mmc", "property": "band gap under pressure", "method": {"name": "r²SCAN+rVV10, from cells of slightly less and more volume with the shape and atoms relaxed, at 0 K", "program": "dft", "known_error": "In our tests of r²SCAN on nine mostly stiff crystals without moments, the gap's dE/d ln V was on average 1.0 eV from the measured one and its dE/dP 7 meV per GPa, though a soft crystal's error per GPa can be many times that."}, "notes": ["The slopes leave out spin–orbit coupling, which can change them.", "The remaining notes are on the crystal's structure and ground state.", "Without spin–orbit coupling, a narrow gap in r²SCAN+rVV10 of a compound of Sb, Te, Hg or Tl can be too wide as well as too narrow."], "structure": {"cell": {"a": 7.428, "c": 12.553}, "sites": [["Ba", "6h", 0.8277, 0.6554, 0.25], ["Sr", "6g", 0.5, 0, 0], ["Sb", "2a", 0, 0, 0], ["Sb", "2c", "1/3", "2/3", 0.25], ["N", "4f", "1/3", "2/3", 0.6147]], "relaxed_in": "r²SCAN+rVV10", "starting_structure": "a calculated one from the Materials Project"}, "values": {"gap_slope_with_pressure_meV_per_GPa": -50.3, "gap_slope_with_log_volume_eV": 2.07, "least_direct_gap_slope_with_log_volume_eV": 2.07, "hydrostatic_bulk_modulus_GPa": 41.2}, "ground_state": {"method": "r²SCAN+rVV10", "program": "dft", "energy_above_hull_meV_per_atom": 12, "band_gap_eV": 0.97, "band_gap_with_spin_orbit_eV": 0.91, "magnetic_order": "none"}, "notes_on_the_results": {"notes": ["With 2% less and more volume (steps of 0.02 in ln V), and the shape and atoms relaxed, the pressure changes by +0.86 and −0.79 GPa, which is a bulk modulus of 41.2 GPa. Each 1% of volume changes a by 0.35% and c by 0.30%.", "The r²SCAN+rVV10 gap changes by −43 meV when squeezed and by +40 meV when stretched, so dE/d ln V is 2.07 eV and dE/dP is −50.3 meV per GPa.", "The gap stays direct, so the least direct gap has nearly the same slope."]}, "run_times": {"this_property": ["r²SCAN+rVV10 relaxation in a fixed cell, 5 runs (20 atoms, 75 k-points): from 11 s (1 step) to 25 s (4 steps) on 16 vCPUs (AMD EPYC), summing to 87 s.", "r²SCAN+rVV10 single point with band energies, 3 runs (20 atoms, bands at 24 k-points): from 14 s to 17 s (both of those: 75 k-points) on 16 vCPUs (AMD EPYC), summing to 45 s.", "Together these used 35 vCPU-minutes."]}}